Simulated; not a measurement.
{"formula": "HfZr2TaN", "space_group": "P4/mmm", "property": "orbital make-up of the electronic states", "method": {"name": "r²SCAN, with Löwdin's projections of the states", "program": "our DFT code", "known_error": "In our tests on 61 crystals, our DFT code and VASP agreed within 0.05 eV on a centre and 1 point on a share nine times in ten, but another choice of orbitals often changes a share by 10 to 60% of itself, and typically moves a centre by 0.1 eV, or by 0.3 for an early metal's d and 0.7 for a metal's p."}, "notes": ["Our DFT code projects the states on free atoms' orbitals, made orthogonal by Löwdin's method, and our own script averages over energy, so counts and shares are approximate.", "A shell's centre is the mean energy of the middle 80% of its filled states, over all its element's atoms, and its marks are the means around their 10% and 90% points. Its count includes its share of the bonds, so a formally empty shell has one too.", "What a shell has below the lowest energy that is counted, as in the 2s bands of N, O and F, is left out, so its count can be short.", "Energies are from the Fermi level, and states are counted down to −12 eV. A shell may have gaps between its marks, so its centre is a mean and needn't be a level. Weight in a distant band can pull a mark far out, and the centre too.", "Densities of states are of both spins, and are converged to about 5%, except beside narrow peaks and in dips. Those at the Fermi level are averaged over about 0.1 eV, so beside a steep edge they take in its tail.", "The rest of the states lies in shells that aren't named, such as most elements' outer s, or in no orbital, as between the atoms. Most metals' empty p shells aren't projected on, so their neighbours' counts and shares take in part of that weight.", "These states are calculated without spin–orbit coupling, which would split Hf 5d and Ta 5d."], "values": {"filled_shells": {"Hf 5d": {"electrons_per_atom": 2.8, "centre_eV": -2.12, "lower_mark_eV": -5.1, "upper_mark_eV": -0.5}, "Zr 4d": {"electrons_per_atom": 2.9, "centre_eV": -1.97, "lower_mark_eV": -5.0, "upper_mark_eV": -0.5}, "Ta 5d": {"electrons_per_atom": 3.9, "centre_eV": -1.24, "lower_mark_eV": -2.6, "upper_mark_eV": -0.3}, "N 2p": {"electrons_per_atom": 4.1, "centre_eV": -4.78, "lower_mark_eV": -6.1, "upper_mark_eV": -3.0}}, "states_at_the_fermi_level_per_eV_per_atom": 0.56, "mean_states_per_eV_per_atom_in_ranges_from_the_fermi_level": {"−1.5 to 0 eV": 0.93, "−0.3 to 0 eV": 0.66, "0 to 0.3 eV": 0.52, "0 to 1.5 eV": 0.7}, "shares_at_the_fermi_level_percent": {"Ta 5d": 33, "Zr 4d": 33, "Hf 5d": 15, "N 2p": 1, "the rest": 18}, "states_at_the_fermi_level_per_eV_per_atom_of_its_element": {"Hf 5d": 0.43, "Zr 4d": 0.45, "Ta 5d": 0.92, "N 2p": 0.029}}, "structure": {"cell": {"a": 4.517, "c": 4.396}, "sites": [["Hf", "1a", 0, 0, 0], ["Zr", "2e", 0, 0.5, 0.5], ["Ta", "1c", 0.5, 0.5, 0], ["N", "1b", 0, 0, 0.5]], "relaxed_in": "r²SCAN", "starting_structure": "a calculated one from the Alexandria database"}, "ground_state": {"method": "r²SCAN", "program": "our DFT code", "energy_above_hull_meV_per_atom": 96, "magnetic_order": "none"}, "notes_on_the_results": {"notes": ["Within 1.5 eV of the Fermi level the density of states, per eV and atom and averaged over about 0.1 eV, is highest (1.11) at the lower end of that range. Within 1.5 eV of the Fermi level it is lowest (0.41) at +0.55 eV."]}, "run_times": {"this_property": ["Our DFT code, r²SCAN single point with density of states (5 atoms, 8×8×8 k-mesh, 15×15×15 k-mesh for the density of states): 44 s on 4 vCPUs (Intel Xeon)."]}}